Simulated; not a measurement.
{"formula": "La2SnO5", "space_group": "Pbam", "property": "spin–orbit splittings at the band edges", "method": {"name": "r²SCAN with spin–orbit coupling", "program": "dft", "known_error": "In our tests on 11 semiconductors with no atom heavier than tellurium, r²SCAN's split-off energies were typically 5% under the measured ones (in Carrier and Wei, arXiv:cond-mat/0403409), while its gaps are usually too narrow, and its spin splittings have had only one test against measurement (Sakano et al., arXiv:1205.3005)."}, "notes": ["The bands, and so the gap, were made self-consistent with spin–orbit coupling, with no atom moved.", "The crystal has an inversion, which with time reversal keeps every level twofold, so no band's spins are split.", "Coordinates of k are in the reciprocal axes of the conventional cell.", "The remaining notes are on the crystal's structure and ground state.", "The gap in r²SCAN is typically 20 to 30% too narrow, by our tests."], "structure": {"cell": {"a": 6.606, "b": 9.72, "c": 3.393}, "sites": [["La", "4g", 0.0582, 0.3322, 0], ["Sn", "2b", 0, 0, 0.5], ["O", "2d", 0, 0.5, 0.5], ["O", "4g", 0.1692, 0.0732, 0], ["O", "4h", 0.1455, 0.8111, 0.5]], "relaxed_in": "r²SCAN", "starting_structure": "a calculated one from the Open Quantum Materials Database"}, "values": {"r²SCAN_gap_without_the_coupling_eV": 2.83, "r²SCAN_gap_with_the_coupling_eV": 2.83, "valence_top_at": "near k = (0, 0, 0.11)", "conduction_bottom_at": "Γ", "valence_spin_splitting_meV": 0, "valence_spin_splitting_coefficient_α_eV_Å": 0, "conduction_spin_splitting_meV": 0, "conduction_spin_splitting_coefficient_α_eV_Å": 0}, "ground_state": {"method": "r²SCAN", "program": "dft", "energy_above_hull_meV_per_atom": 80, "magnetic_order": "none"}, "notes_on_the_results": {"notes": ["Without the coupling, neither edge is a threefold level that lies clear of the other bands, so no split-off energy is given."]}, "run_times": {"this_property": ["r²SCAN+SOC single point with band energies (16 atoms, 48 k-points, with a search for the band edges over many further k-points): 18 s on 16 vCPUs (AMD EPYC)."]}}